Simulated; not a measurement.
{"formula": "Cs2As2Te5", "space_group": "P-1", "property": "orbital make-up of the electronic states", "method": {"name": "r²SCAN+rVV10, with Löwdin's projections of the states", "program": "our DFT code", "known_error": "In our tests on 61 crystals, our DFT code and VASP agreed within 0.05 eV on a centre and 1 point on a share nine times in ten, but another choice of orbitals often changes a share by 10 to 60% of itself, and typically moves a centre by 0.1 eV, or by 0.3 for an early metal's d and 0.7 for a metal's p."}, "notes": ["Our DFT code projects the states on free atoms' orbitals, made orthogonal by Löwdin's method, and our own script averages over energy, so counts and shares are approximate.", "A shell's centre is the mean energy of the middle 80% of its filled states, over all its element's atoms, and its marks are the means around their 10% and 90% points. Its count includes its share of the bonds, so a formally empty shell has one too.", "Energies are from the valence-band top, and states are counted down to −17 eV. A shell may have gaps between its marks, so its centre is a mean and needn't be a level. Weight in a distant band can pull a mark far out, and the centre too.", "The shares of the highest filled and the lowest empty state are means over any states that are degenerate with them. Those within 0.3 eV can differ, since a flatter band nearby can outweigh that state.", "The rest of the states lies in shells that aren't named, such as most elements' outer s, or in no orbital, as between the atoms. Most metals' empty p shells aren't projected on, so their neighbours' counts and shares take in part of that weight.", "The empty d shell of Cs isn't projected on, so the other atoms' shares take in part of that weight.", "These states are calculated without spin–orbit coupling, which would split Cs 5p and Te 5p."], "caution": "The crystal's structure or ground state is in some doubt; see the notes after the results.", "structure": {"cell": {"a": 6.649, "b": 7.707, "c": 8.077, "alpha": 71.96, "beta": 63.33, "gamma": 83.86}, "sites": [["Cs", "2i", 0.3784, 0.1443, 0.2384], ["As", "2i", 0.1208, 0.3243, 0.6672], ["Te", "1a", 0, 0, 0], ["Te", "2i", 0.1199, 0.5956, 0.8003], ["Te", "2i", 0.2853, 0.6386, 0.3144]], "relaxed_in": "r²SCAN+rVV10", "starting_structure": "a calculated one from the Alexandria database"}, "values": {"filled_shells": {"Cs 5p": {"electrons_per_atom": 6.0, "centre_eV": -8.78, "lower_mark_eV": -9.1, "upper_mark_eV": -8.5}, "As 4s": {"electrons_per_atom": 1.9, "centre_eV": -10.9, "lower_mark_eV": -13.6, "upper_mark_eV": -4.7}, "As 4p": {"electrons_per_atom": 3.1, "centre_eV": -3.74, "lower_mark_eV": -8.8, "upper_mark_eV": -1.5}, "Te 5s": {"electrons_per_atom": 1.9, "centre_eV": -10.67, "lower_mark_eV": -13.2, "upper_mark_eV": -7.1}, "Te 5p": {"electrons_per_atom": 4.3, "centre_eV": -2.19, "lower_mark_eV": -5.4, "upper_mark_eV": -0.5}}, "shares_within_0.3_eV_of_the_valence_band_top_percent": {"Te 5p": 85, "As 4p": 7, "As 4s": 4, "Te 5s": 1, "the rest": 3}, "shares_within_0.3_eV_of_the_conduction_band_bottom_percent": {"As 4p": 50, "Te 5p": 38, "Te 5s": 6, "As 4s": 1, "the rest": 5}, "shares_of_the_highest_filled_state_percent": {"Te 5p": 84, "As 4p": 9, "As 4s": 4, "Te 5s": 1, "the rest": 3}, "shares_of_the_lowest_empty_state_percent": {"As 4p": 53, "Te 5p": 34, "Te 5s": 7, "As 4s": 1, "the rest": 5}}, "ground_state": {"method": "r²SCAN+rVV10", "program": "our DFT code", "energy_above_hull_meV_per_atom": 93, "magnetic_order": "none"}, "notes_on_the_results": {"notes": ["The highest energy at which Cs 5p holds most of the states is −8.47 eV, with no empty range between that and the next filled states.", "The remaining notes are on the crystal's structure and ground state.", "In r²SCAN+rVV10, a gap as narrow as this crystal's is often half the real one, or less."]}, "run_times": {"this_property": ["Our DFT code, r²SCAN+rVV10 single point with density of states (9 atoms, 100 k-points, 640-point k-mesh for the density of states): 66 s on 16 vCPUs (Intel Xeon)."]}}